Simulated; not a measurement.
{"formula": "LaCdSbO", "space_group": "P4/nmm", "property": "spin–orbit splittings at the band edges", "method": {"name": "r²SCAN with spin–orbit coupling", "program": "dft", "known_error": "In our tests on 11 semiconductors with no atom heavier than tellurium, r²SCAN's split-off energies were typically 5% under the measured ones (in Carrier and Wei, arXiv:cond-mat/0403409), while its gaps are usually too narrow, and its spin splittings have had only one test against measurement (Sakano et al., arXiv:1205.3005)."}, "notes": ["The bands, and so the gap, were made self-consistent with spin–orbit coupling, with no atom moved.", "The crystal has an inversion, which with time reversal keeps every level twofold, so no band's spins are split.", "Coordinates of k are in the reciprocal axes of the conventional cell.", "The remaining notes are on the crystal's structure and ground state.", "With spin–orbit coupling a gap in r²SCAN is usually too narrow, so it needn't be nearer the real one than the gap without."], "caution": "Some of these results are doubtful; see the notes after them.", "values": {"r²SCAN_gap_without_the_coupling_eV": 1.08, "r²SCAN_gap_with_the_coupling_eV": 0.83, "valence_top_at": "Γ", "conduction_bottom_at": "near k = (0.45, 0.45, 0)", "valence_spin_splitting_meV": 0, "valence_spin_splitting_coefficient_α_eV_Å": 0, "conduction_spin_splitting_meV": 0, "conduction_spin_splitting_coefficient_α_eV_Å": 0}, "structure": {"origin_choice": 2, "cell": {"a": 4.348, "c": 9.797}, "sites": [["La", "2c", 0.25, 0.25, 0.3878], ["Cd", "2a", 0.75, 0.25, 0], ["Sb", "2c", 0.25, 0.25, 0.8032], ["O", "2b", 0.75, 0.25, 0.5]], "relaxed_in": "r²SCAN", "starting_structure": "a calculated one, made by putting other elements into a structure from the Materials Project or the Crystallography Open Database and relaxing it with the learned potential PET-OMat"}, "ground_state": {"method": "r²SCAN", "program": "dft", "energy_above_hull_meV_per_atom": 0, "magnetic_order": "none"}, "notes_on_the_results": {"notes": ["Without the coupling, the valence edge at Γ has three levels within 922 meV. With it, the second pair of levels there lies 348 meV lower than the first, and the third 1.23 eV lower. The closest fit to one threefold level has a split-off energy of 612 meV. That doesn't count as a value, since levels so far apart may be unrelated, and fit by chance.", "Without the coupling, the conduction edge isn't a threefold level that lies clear of the other bands, so it gets no split-off energy.", "The remaining notes are on the crystal's structure and ground state.", "Without spin–orbit coupling, a narrow gap in r²SCAN of a compound of Sb, Te, Hg or Tl can be too wide as well as too narrow."]}, "run_times": {"this_property": ["r²SCAN+SOC single point with band energies (8 atoms, 64 k-points, with a search for the band edges over many further k-points): 14 s on 16 vCPUs (Intel Xeon)."]}}